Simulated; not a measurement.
{"formula": "Hf4MoC3N2", "space_group": "R-3m", "property": "relaxed structure and formation energy", "method": {"name": "r²SCAN", "program": "dft", "known_error": "On compounds other than oxides and halides in our tests, it missed measured formation enthalpies by 0.06 eV per atom and volumes by 1.6% on average. Its competing phases and elements may have used any of our builds. Put on one zero, their energies agreed within 0.13 meV per atom in nine of ten, but about one magnetic run in fifty ended in another state."}, "notes": ["A learned potential took the relaxation's first steps, and DFT finished it. No distortion of lower symmetry was looked for, except any that an order of spins or orbitals brings, so the crystal may be unstable against one.", "The values with spin–orbit coupling rest on a further run, with no atom moved. All the others leave it out.", "The hull is built from a list of measured and predicted phases of these elements, in the same method. Most of those were relaxed by a learned potential and then loosely by DFT, which in a few left the potential's cell as it was.", "In our tests the cohesive energies of 22 transition metals missed by 0.4 eV per atom on average, and a compound carries its elements' errors in proportion.", "The states at the Fermi level are averaged over about 0.1 eV.", "A label such as Hf1 counts that element's sites, in the structure's order.", "Our list of phases has no other structure of this formula, so none was compared."], "values": {"formation_energy_eV_per_atom": -1.235, "energy_above_hull_meV_per_atom": 51, "cohesive_energy_eV_per_atom": 7.59, "band_gap_eV": 0.0, "states_at_fermi_level_per_eV_per_atom": 0.22, "unenhanced_sommerfeld_coefficient_mJ_per_K2_per_mol_of_atoms": 0.52, "density_g_per_cm3": 12.41, "volume_Å3_per_atom": 11.69, "magnetic_order": "none", "formation_energy_with_spin_orbit_eV_per_atom": -1.232, "band_gap_with_spin_orbit_eV": 0.0, "states_at_fermi_level_with_spin_orbit_per_eV_per_atom": 0.22, "dimensions_of_bonding": 3, "is_polar": false, "nearest_neighbours_Å": {"Hf–C": 2.23, "Mo–C": 2.24, "Hf–N": 2.31}, "neighbours": {"Hf1": "3 C at 2.26 Å, 3 N at 2.32 Å and 12 Hf (3 at 3.18, 6 at 3.22 and 3 at 3.32 Å) [HfC₃N₃ octahedron]", "Hf2": "3 C at 2.23 Å, 3 N at 2.31 Å, 3 Mo at 3.09 Å and 9 Hf (6 at 3.22 and 3 at 3.32 Å) [HfC₃N₃ octahedron]", "Mo": "6 C at 2.24 Å, 6 Hf at 3.09 Å and 6 Mo at 3.22 Å [MoC₆ octahedron]", "C1": "6 Hf at 2.26 Å", "C2": "3 Hf at 2.23 Å and 3 Mo at 2.24 Å", "N": "6 Hf (3 at 2.31 and 3 at 2.32 Å)"}, "lowest_mixture_of_other_formulas": [{"formula": "Hf2CN", "space_group": "I4_1/amd", "share_of_atoms": 0.8, "formation_energy_eV_per_atom": -1.568, "structure_is_from": "our own calculations"}, {"formula": "MoC", "space_group": "P-6m2", "share_of_atoms": 0.2, "formation_energy_eV_per_atom": -0.159, "structure_is_from": "the Materials Project"}], "energy_above_that_mixture_meV_per_atom": 51}, "structure": {"cell": {"a": 3.219, "c": 39.104}, "sites": [["Hf", "6c", 0, 0, 0.1997], ["Hf", "6c", 0, 0, 0.3966], ["Mo", "3a", 0, 0, 0], ["C", "3b", 0, 0, 0.5], ["C", "6c", 0, 0, 0.3016], ["N", "6c", 0, 0, 0.0982]], "relaxed_in": "r²SCAN", "before_relaxation": {"source": "a calculated one, made by putting other elements into a structure from the Materials Project or the Crystallography Open Database and relaxing it with the learned potential PET-OMat", "space_group": "R-3m", "cell": {"a": 3.225, "c": 39.124}, "sites": [["Hf", "6c", 0, 0, 0.2], ["Hf", "6c", 0, 0, 0.3967], ["Mo", "3a", 0, 0, 0], ["C", "3b", 0, 0, 0.5], ["C", "6c", 0, 0, 0.3018], ["N", "6c", 0, 0, 0.0982]]}}, "notes_on_the_results": {"notes": ["Through its 3 C and 3 N, Hf1 shares edges with 12 Hf, and corners with 6 Hf (Hf–C/N–Hf 180°). Through its 3 C and 3 N, Hf2 shares edges with 9 Hf and 3 Mo, and corners with 3 Hf (Hf–N–Hf 180°) and 3 Mo. Through its 6 C, Mo shares edges with 6 Hf and 6 Mo, and corners with 6 Hf.", "The formation energy is relative to hcp Hf, bcc Mo, graphite and N₂ molecules.", "No lower state came from starting with parallel or opposed spins.", "Its electrons could fill whole bands, but these overlap the next by at least 1.23 eV."]}, "run_times": {"relaxation_and_ground_state": ["r²SCAN single point, 12 runs: from 5 s (10 atoms, 400 k-points, light settings) to 59 s (20 atoms, 200 k-points, spin-polarised, light settings) on 4 vCPUs, summing to 4.1 min.", "r²SCAN relaxation (10 atoms, 361 k-points, 5 steps): 25 s on 4 vCPUs (Intel Xeon Platinum 8259CL).", "r²SCAN single point with band energies (10 atoms, 400 k-points, bands at 165 k-points): 19 s on 4 vCPUs (Intel Xeon 6975P-C).", "r²SCAN single point with density of states (10 atoms, 196 k-points, 1,568-point k-mesh for the density of states): 21 s on 4 vCPUs (Intel Xeon 6975P-C).", "r²SCAN+SOC single point with density of states (10 atoms, 196 k-points, 1,568-point k-mesh for the density of states): 12 s on 16 vCPUs (AMD EPYC).", "Together these used 24 vCPU-minutes."]}}